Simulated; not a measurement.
{"formula": "CsPbPuCl6", "space_group": "C2", "property": "relaxed structure and formation energy", "method": {"name": "r²SCAN+U (U = 1 eV on Pu)", "program": "dft", "known_error": "On 18 oxides and halides of Np and Pu in our tests, each left out of the fit of its elements' energies, it missed measured formation enthalpies by 0.04 eV per atom on average, but, partly against estimated enthalpies, it put some halides 0.05 to 0.27 too low."}, "notes": ["A learned potential took the relaxation's first steps, and DFT finished it. No distortion of lower symmetry was looked for, except any that an order of spins or orbitals brings, so the crystal may be unstable against one.", "The values with spin–orbit coupling rest on a further run, with no atom moved and the spins started along c. All the others leave it out. Without spin–orbit coupling, the formation energy of a compound of Pb or Bi is probably too low.", "The hull is built from a list of measured and predicted phases of these elements, in the same method. Most of those were relaxed by a learned potential and then loosely by DFT, which in a few left the potential's cell as it was.", "The energies of the metals with a U, and of O₂, F₂ and Cl₂, each have a shift that is fitted to measured formation enthalpies.", "The density takes Pu's mass number as 244.", "A label such as Cl1 counts that element's sites, in the structure's order.", "The crystal's structure is within 0.1 Å of space group P312.", "The formation energy is relative to bcc Cs, fcc Pb, Pu's fitted energy and Cl₂'s fitted energy.", "Our list of phases has no other structure of this formula, so none was compared.", "The moments on plutonium are the spins alone, without the orbital moment, which opposes the spin and is usually as large or larger. The real moments on plutonium, and their order, may be quite different, or they may vanish. With five 5f electrons plutonium's real moment is about 1 μB at most, and with six it is zero, so a larger spin here doesn't mean a larger real moment.", "Plutonium has no stable isotope, so this crystal is radioactive.", "The formation energy isn't corrected for spin–orbit coupling.", "In our tests on NpO₂ and PuO₂, the gap in r²SCAN+U was 0.9 to 1.4 eV too narrow (against the measured gaps in McCleskey et al., J. Appl. Phys. 113, 013515, 2013).", "With spin–orbit coupling a gap in r²SCAN+U is usually too narrow, so it needn't be nearer the real one than the gap without.", "r²SCAN+U can choose the wrong magnetic order, or give one to a crystal that really has none."], "caution": "Some of these results are doubtful; see the notes after them.", "values": {"formation_energy_eV_per_atom": -2.06, "energy_above_hull_meV_per_atom": 22, "band_gap_eV": 2.07, "gap_is_direct": true, "least_direct_gap_eV": 2.07, "density_g_per_cm3": 3.72, "volume_Å3_per_atom": 39.56, "magnetic_order": "ferromagnetic", "kind_of_order_is_decided_in_this_method": false, "net_moment_μB_per_formula_unit": 5.0, "band_gap_with_spin_orbit_eV": 1.9, "dimensions_of_bonding": 3, "is_polar": false, "nearest_neighbours_Å": {"Pu–Cl": 2.73, "Pb–Cl": 2.89, "Cs–Cl": 3.51}, "neighbours": {"Cs": "6 Cl (2 at 3.51 and 4 at 3.52 Å) [CsCl₆ octahedron, angles 86 to 96°]", "Pb": "6 Cl (2 at 2.89, 2 at 2.90 and 2 at 2.91 Å) [PbCl₆ octahedron, angles 78 to 97°]", "Pu": "6 Cl (2 at 2.73, 2 at 2.74 and 2 at 2.76 Å) [PuCl₆ octahedron, angles 83 to 96°]", "Cl1": "1 Pu at 2.73 Å, 1 Pb at 2.91 Å and 1 Cs at 3.51 Å", "Cl2": "1 Pu at 2.74 Å, 1 Pb at 2.90 Å and 1 Cs at 3.52 Å", "Cl3": "1 Pu at 2.76 Å, 1 Pb at 2.89 Å and 1 Cs at 3.52 Å"}, "lowest_mixture_of_other_formulas": [{"formula": "CsPb2Cl5", "space_group": "I4/mcm", "share_of_atoms": 0.444, "formation_energy_eV_per_atom": -1.634, "structure_is_from": "the Materials Project"}, {"formula": "PuCl3", "space_group": "P6_3/m", "share_of_atoms": 0.37, "formation_energy_eV_per_atom": -2.461, "structure_is_from": "the Materials Project"}, {"formula": "Cs3PuCl6", "space_group": "C2/c", "share_of_atoms": 0.185, "formation_energy_eV_per_atom": -2.399, "structure_is_by_analogy": true}], "energy_above_that_mixture_meV_per_atom": 22}, "structure": {"cell": {"a": 7.443, "b": 12.913, "c": 7.409, "beta": 90.25}, "sites": [["Cs", "2a", 0, 0, 0], ["Pb", "2b", 0, 0.3333, 0.5], ["Pu", "2b", 0, 0.6662, 0.5], ["Cl", "4c", 0.1298, 0.5089, 0.2919], ["Cl", "4c", 0.1738, 0.8084, 0.2896], ["Cl", "4c", 0.1972, 0.1854, 0.2864]], "relaxed_in": "r²SCAN+U (U = 1 eV on Pu)", "before_relaxation": {"source": "a calculated one from the Alexandria database", "space_group": "C2", "cell": {"a": 7.547, "b": 12.909, "c": 7.455, "beta": 90.09}, "sites": [["Cs", "2a", 0, 0, 0], ["Pb", "2b", 0, 0.3332, 0.5], ["Pu", "2b", 0, 0.6674, 0.5], ["Cl", "4c", 0.1306, 0.51, 0.2935], ["Cl", "4c", 0.1769, 0.8071, 0.2895], ["Cl", "4c", 0.2008, 0.1822, 0.2932]]}}, "notes_on_the_results": {"notes": ["Through its 6 Cl, Pb shares edges with 3 Pu. Through its 6 Cl, Pu shares edges with 3 Pb. That count leaves out Cs.", "The magnetic order is undecided, since the lowest states are too close to rank with confidence. The spins lie 7.4 Å or more apart and hardly couple, so they would be paramagnetic at all but the lowest temperatures.", "The starting and relaxed structures are both distorted forms of one more symmetric crystal, but about different axes of it. So the two cells' axes are turned against each other, and their lengths and sites can't be compared one by one. The given structure, and any values by direction, are those of one domain of that distortion. A mixture of domains, or warmth, could average the distortion out.", "Occupations of the f shells' natural orbitals, out of 1 for each spin, with U = 1 eV on Pu: Pu, majority 1.00, 0.99 × 4, 0.07 × 2 and minority 0.04 × 2, 0.03, 0.01 × 3, 0.00. These 5f orbitals are found without spin–orbit coupling, which would mix them, so the real states are combinations of them.", "The electrons with a U may settle in several states, and this is the lowest that a search found in this cell. The orbitals with a U have less symmetry than the starting structure, and the atoms were free to follow. An order of f orbitals can distort a crystal far more here than it really does.", "The band gap is direct, at the zone-boundary point k = (0.5, 0.5, 0). Both edges of the gap belong to the majority spin. The conduction bands are as low at the zone-boundary point k = (0, 1, 0), to within 0.01 eV. Here k is in the reciprocal axes of the conventional cell."]}, "run_times": {"relaxation_and_ground_state": ["The learned potential PET-OMat, first guess at the structure, which DFT may not use (9 atoms): 8 s on 4 vCPUs (AMD EPYC).", "r²SCAN+U single point, 11 runs (9 atoms, spin-polarised): from 67 s (3×3×3 k-mesh, light settings) to 2.1 min (3×3×3 k-mesh) on 4 vCPUs (Intel Xeon), summing to 17 min.", "r²SCAN+U single point, 5 runs (18 atoms, 18 k-points, spin-polarised, light settings): 12 to 28 s each on 16 vCPUs, summing to 1.8 min.", "r²SCAN+U search for the lowest filling of the orbitals, 3 runs (9 atoms, 8 k-points, spin-polarised, light settings): 47 to 97 s each on 4 vCPUs (Intel Xeon), summing to 3.8 min.", "r²SCAN+U relaxation, 6 runs (spin-polarised): from 49 s (9 atoms, 3×3×3 k-mesh, 2 steps) to 9.2 min (9 atoms, 3×3×3 k-mesh, 16 steps) on 16 vCPUs, summing to 32 min.", "r²SCAN+U single point with band energies, 3 runs (9 atoms, spin-polarised): from 46 s (3×3×3 k-mesh, bands at 17 k-points) to 2.4 min (120 k-points, bands at 128 k-points) on 16 vCPUs (Intel Xeon), summing to 4.9 min.", "r²SCAN+U+SOC single point with band energies, 2 runs (9 atoms, 3×3×3 k-mesh): 5.2 min (bands at 17 k-points) and 14 min (with a search for the band edges over many further k-points) on 16 vCPUs (Intel Xeon).", "Together these used 17 vCPU-hours."]}}